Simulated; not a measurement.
{"formula": "Ba2RhIrO6", "space_group": "C2/m", "property": "Mössbauer parameters", "of": {"nucleus": "193Ir"}, "method": {"name": "r²SCAN", "program": "dft", "known_error": "These runs use the DFT code's usual PAW data, as the ground state did."}, "notes": ["The hyperfine field rests on the calculated magnetic order, leaves out its orbital and dipolar parts, which can be as large, and isn't given as a value. It has hardly been tested at this nucleus, and may be several times off.", "Spin–orbit coupling is left out, which can move the gradients at and beside Ir. In our tests it moved some heavy elements' by next to nothing, and Bi's in Bi₂Se₃ by over half.", "The gradients are those of the magnetic state, whose order, uneven filling of the orbitals or slight distortion can give a site a gradient or an asymmetry that the structure's symmetry forbids.", "The gradient at Ir depends on how its open d shell is filled, which spin–orbit coupling, left out here, can change. In our tests on four salts of Fe with nearly degenerate d orbitals, the splittings were mostly 1.6 to 3 times too large.", "Where the asymmetry is near 1, the signs and Vzz's axis say little.", "The remaining notes are on the crystal's structure and ground state.", "The magnetic orders were compared without spin–orbit coupling, which is strong on Ir, and can change which is lowest.", "r²SCAN can choose the wrong magnetic order, or give one to a crystal that really has none."], "caution": "The crystal's structure or ground state is in some doubt; see the notes after the results.", "values": {"sites": {"Ir1": {"isomer_shift_mm_per_s": -0.53, "quadrupole_splitting_mm_per_s": 3.78, "Vzz_1e21_V_per_m2": 21.6, "asymmetry": 0.94, "Vzz_axis": "along b", "contact_hyperfine_field_T": null}, "Ir2": {"isomer_shift_mm_per_s": -0.35, "quadrupole_splitting_mm_per_s": -2.59, "Vzz_1e21_V_per_m2": -16.2, "asymmetry": 0.46, "Vzz_axis": "at 55° to its shortest bond (to O)", "contact_hyperfine_field_T": null}}, "mean_isomer_shift_mm_per_s": -0.44}, "structure": {"cell": {"a": 9.932, "b": 5.782, "c": 10.352, "beta": 111.31}, "sites": [["Ba", "4i", 0.1275, 0, 0.3777], ["Ba", "4i", 0.2804, 0, 0.8577], ["Rh", "4i", 0.4155, 0, 0.2264], ["Ir", "2a", 0, 0, 0], ["Ir", "2d", 0, 0.5, 0.5], ["O", "4i", 0.2142, 0, 0.0783], ["O", "4i", 0.3844, 0, 0.619], ["O", "8j", 0.005, 0.2382, 0.8642], ["O", "8j", 0.1205, 0.2704, 0.6406]], "relaxed_in": "r²SCAN", "starting_structure": "a calculated one from the Alexandria database"}, "ground_state": {"method": "r²SCAN", "program": "dft", "energy_above_hull_meV_per_atom": 3, "magnetic_order": "antiferromagnetic"}, "notes_on_the_results": {"notes": ["The parameters are for atoms at rest. Velocities are for the γ ray of 73 keV. The splitting has the sign of eQVzz, for the ground level's tabulated quadrupole moment Q of +751 mb (Stone, IAEA, INDC(NDS)-0833, 2021). A site's number counts its element's sites in the structure's order.", "At Ir1 the calculation gives a contact hyperfine field of size 55.2 T.", "At Ir2 the calculation gives a contact hyperfine field of size 48.1 T.", "By Löwdin's projections in the DFT code, Ir1's d orbitals hold 6.81 electrons, and dxy + dx²−y² − (dxz + dyz)/2 − dz² is +0.25, with z along the axis of Vzz; Ir2's d orbitals hold 6.96 electrons, and dxy + dx²−y² − (dxz + dyz)/2 − dz² is −0.26, with z along the axis of Vzz. These counts move charge from anions to cations, so they compare only between sites with like neighbours, and to about 0.03 electron. A positive imbalance makes Vzz more positive, but uneven p orbitals, which aren't counted, often outweigh it.", "The isomer shift is against Ir metal, from the density at the nucleus by a straight line that is fitted to the measured shifts of 7 sites. So few sites make the known error itself unsure, and five of them are complex ions, which we calculated in salts of our own choice.", "The remaining notes are on the crystal's structure and ground state.", "The crystal's relaxation began in space group R-3m with 20 atoms in the primitive cell, and didn't keep that symmetry.", "Against the structure on which the magnetic orders were first compared, the lowest one's relaxation strains the crystal by up to 2.4% and shifts atoms by up to 0.48 Å.", "Without a U, the gap in r²SCAN of a compound with moments on an open d shell can be several times too narrow.", "We don't give the band gap with spin–orbit coupling, which is in doubt."]}, "run_times": {"this_property": ["r²SCAN single point with electric field gradients (40 atoms, 180 k-points, spin-polarised): 2.3 min on 16 vCPUs (Intel Xeon).", "r²SCAN single point with electric field gradients on a coarser k-mesh as a check (40 atoms, 96 k-points, spin-polarised): 1.7 min on 16 vCPUs (Intel Xeon).", "r²SCAN single point (40 atoms, 196 k-points, spin-polarised): 6.3 min on 16 vCPUs (Intel Xeon).", "Together these used 2.7 vCPU-hours."]}}